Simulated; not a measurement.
{"formula": "MnNi3", "space_group": "I4/mmm", "property": "phonon-limited electrical resistivity", "method": {"name": "Harmonic phonons and their coupling to each spin's electrons by linear response in PBEsol, without spin–orbit coupling, and then the Boltzmann equation with the spins held in the ground state's order, whose result our own script scales to the converged plasma energies", "program": "dft", "known_error": "It leaves out magnons and disorder of the spins, and in our tests it gave 0.24 to 0.79 times the measured resistivities of seven magnets that are ordered at 300 K, and Fe's current a polarisation of 21%, against 77% measured in a film (arXiv:2412.20531)."}, "notes": ["Its metals are perfectly ordered here, and a real alloy of them may not be. The resistivity is the ordered model's. Scattering by disorder is left out, and can far outweigh the phonons', so the disordered alloy's may be many times higher.", "The mesh of phonons stands for a supercell 14 Å wide.", "The resistivity that is given without an axis is the inverse of the conductivity's mean over directions, any mean free path is a mean too, and each plasma energy a root mean square.", "Magnons and disorder of the spins are left out. They add to the resistivity and mix the two spins' currents, the more so the nearer the ordering temperature is, which isn't calculated here.", "A magnet's phonons are interpolated plainly, with no correction from the mesh for the Fermi surface, which can put λ a fifth or more off.", "These numbers are for spins that are held in order, which can itself make directions differ. If the real crystal orders only below 300 K, or not at all, then at 300 K its current isn't polarised, and any disordered moments may scatter more than the phonons do.", "It's in PBEsol since we don't run r²SCAN's linear response on magnets.", "The remaining notes are on the crystal's structure and ground state.", "r²SCAN can give a metal moments that are too large, or that the real one lacks, and can choose the wrong order."], "caution": "Some of these results are doubtful; see the notes after them.", "structure": {"cell": {"a": 3.561, "c": 14.135}, "sites": [["Mn", "4e", 0, 0, 0.1247], ["Ni", "4c", 0, 0.5, 0], ["Ni", "4d", 0, 0.5, 0.25], ["Ni", "4e", 0, 0, 0.3745]], "relaxed_in": "r²SCAN", "starting_structure": "a guess, made by putting other elements into another crystal's structure, and relaxing or resizing it with learned potentials"}, "values": {"resistivity_300K_microohm_cm": 10, "resistivity_by_axis_300K_microohm_cm": {"a": 9.3, "c": 12}, "current_weighted_mean_free_path_300K_nm": 13, "currents_spin_polarisation_towards_the_majority_percent": 64, "largest_size_of_that_polarisation_along_any_direction_percent": 80, "carriers_by_spin": {"majority": {"plasma_energy_eV": 3.9, "states_at_fermi_level_per_eV_per_atom": 0.64, "electron_phonon_coupling_lambda": 0.17, "transport_electron_phonon_coupling": 0.18}, "minority": {"plasma_energy_eV": 2.1, "states_at_fermi_level_per_eV_per_atom": 0.44, "electron_phonon_coupling_lambda": 0.19, "transport_electron_phonon_coupling": 0.23}}}, "measured": ["Measured on Ni3Mn (ordered fcc, Pm-3m): resistivity 30 μΩ cm (atomically ordered, before neutron irradiation)."], "ground_state": {"method": "r²SCAN", "program": "dft", "energy_above_hull_meV_per_atom": 29, "magnetic_order": "ferromagnetic"}, "notes_on_the_results": {"notes": ["The values aren't for the structure given, but for the one to which it relaxes again in PBEsol, where its volume is 4.0% smaller. The moments within its atoms' spheres are 24% below the ground state's, and its net moment is 4.43 μB per formula unit, against the ground state's 5.65.", "The current is shared between the spins by Ziman's formula, as if only phonons scattered, and no collision flipped a spin. Its polarisation is then +64% in the mean over directions, and runs from +58% to +80% with the direction.", "Any mean free path isn't scaled to the converged plasma energies, and its convergence wasn't checked. With an eighth of the points on the mesh for the Fermi surface, the resistivity differs by up to 2%. For any spin that carries much of the current, the full mesh's density of states is within 3% of the converged one. The phonons' own mesh wasn't refined. The phonons were calculated directly at none of the wavevectors that would double the primitive cell, so an instability there could be missed.", "The remaining notes are on the crystal's structure and ground state.", "The crystal lies 29 meV per atom above another structure of this formula, a measured one (COD 1523338) in space group Pm-3m."]}, "run_times": {"this_property": ["PBEsol single point, 2 runs (8 atoms, spin-polarised): 12 s (100 k-points) and 36 s (1,125 k-points) on 4 vCPUs (Intel Xeon).", "PBEsol relaxation (8 atoms, 512 k-points, spin-polarised, 5 steps): 44 s on 4 vCPUs (Intel Xeon).", "PBEsol DFPT electron–phonon coupling with its ground state and Boltzmann resistivity (8 atoms, 200 k-points, 25-point q-mesh, 5,400-point fine k- and q-mesh, spin-polarised): 91 min on 60 vCPUs (Intel Xeon).", "Together these used 91 vCPU-hours."]}}